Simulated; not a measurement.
{"material": "amorphous Y₄₈Zr₃₀Al₂₂ oxide", "family": "amorphous high-κ oxides", "design": {"base": "Y", "second": "Zr", "second_percent": 30, "third": "Al", "third_percent": 22, "fourth": null, "fourth_percent": 0, "nitrogen": 0}, "nominal_atomic_percent": {"Al": 8.3, "O": 62.26, "Y": 18.11, "Zr": 11.32}, "method": "One cell of this glass, which learned potentials quenched from the melt and DFT then relaxed. One cell's values scatter about the glass's. Springs kept the hot anions from pairing. So fast a quench leaves more disorder than a real glass has, and the composition may really crystallise or unmix. VASP then calculated the cells in r²SCAN+rVV10 at one k-point, without spin. A cell counts as relaxed if no force is over 0.15 eV/Å. A learned potential proposes how the ions follow a strain or a field, and directions in which it slides are pinned. That can leave one cell's modulus a fifth too high. The moduli are Voigt's averages, an upper bound. Neighbours are counted within 1.32 times the cation's usual distance to its three nearest anions, and their means are over the cations. The mean bond length averages each kind of bond's median. The formation energy is from the elements' crystals and molecules, whose runs had their own cutoff and k-meshes, with no correction. The electrons' responses are plain r²SCAN's. The spectrum is of independent electrons on a finer mesh, with the empty bands raised by HSE06's shift. Tauc's line is fitted where α is 30,000 to 200,000 per cm, and no gap is given where it ends well below the cells' lowest transitions. The index is at 633 nm, from ε∞ in a finite field, with that spectrum's dispersion.", "check_against_measurements": {"summary": "Against measurements on dense films and bulk glasses of oxides and oxynitrides, this method's mean error, and its root-mean-square error in a change, were: density 1% low and 5% (45 cases); Young's modulus 18% low and 21% (29 cases); index 1% high and 3% (34 cases); dielectric constant κ 3% low and 37% (76 cases); Tauc gap 13% low and 23% (31 cases, and 1 with no value). Over amorphous materials of all sorts, they were 1% high and 2% for 50 bond lengths, and 1% high and 13% for 53 coordination numbers. No formation energy or thermal conductivity was compared.", "properties": {"density": {"bar": "met", "least_change_taken_as_resolved": "12%"}, "Young's modulus": {"bar": "missed, with an error in a change of 21% (23% among films), against a bar of 11% and 64% for predicting no change", "least_change_taken_as_resolved": "26%"}, "refractive index": {"bar": "missed, with an error in a change of 4.1% among films, against a bar of 3.5% and 19% for predicting no change", "least_change_taken_as_resolved": "7%"}, "dielectric constant κ": {"bar": "missed, with an error in a change of 37% (45% among films), against a bar of 15% and 90% for predicting no change", "least_change_taken_as_resolved": "57%"}, "Tauc gap": {"bar": "missed, with an error in a change of 23%, against a bar of 9% and 39% for predicting no change", "least_change_taken_as_resolved": "26%"}, "mean bond length": {"bar": "missed, with an error in a change of 2.7% among films, against a bar of 2% and 22% for predicting no change", "least_change_taken_as_resolved": "4%"}, "mean coordination number": {"bar": "missed, with an error in a change of 13% (15% among films), against a bar of 10% and 69% for predicting no change", "least_change_taken_as_resolved": "17%"}}}, "known_limit": "In the comparison with measurements, five of nine films with much La or Zr had a calculated κ of 1.6 to 1.8 times the measured one, though two of LaLuO₃ had a third too little. So a rise in κ that comes from adding either may not be real.", "atoms_in_the_cell": {"Al": 8, "O": 61, "Y": 18, "Zr": 11}, "density_g_per_cm3": 4.749, "youngs_modulus_gpa": 120.844, "mean_coordination": 5.865, "mean_bond_length_angstrom": 2.161, "formation_energy_ev_per_atom": -3.666, "bulk_modulus_gpa": 116.082, "shear_modulus_gpa": 45.55, "failures": [], "structure_from_the_learned_potential": {"cubic_cell_side_angstrom": 10.995, "positions_angstrom": {"Al": [[7.831, 1.861, 4.716], [0.55, 3.164, 9.054], [9.874, 2.764, 0.546], [0.863, 4.032, 6.487], [10.865, 8.782, 6.122], [1.522, 0.443, 8.746], [10.513, 0.728, 2.837], [2.843, 4.301, 4.021]], "O": [[5.325, 0.299, 10.616], [3.987, 3.442, 10.507], [3.352, 8.682, 4.926], [10.969, 3.839, 10.593], [2.988, 5.884, 10.373], [4.933, 3.418, 7.28], [1.411, 8.449, 1.926], [6.292, 8.804, 4.014], [9.187, 5.79, 3.614], [10.79, 3.175, 5.227], [4.49, 3.758, 4.036], [8.436, 1.862, 6.365], [9.122, 4.089, 1.45], [0.436, 5.822, 1.856], [6.535, 8.477, 9.283], [4.015, 6.727, 1.65], [6.946, 2.367, 9.91], [10.48, 3.819, 7.823], [0.691, 8.483, 4.605], [7.149, 6.309, 0.937], [10.049, 10.307, 6.576], [4.258, 8.934, 7.558], [9.159, 1.13, 3.893], [6.512, 6.139, 3.814], [8.866, 8.703, 3.978], [5.982, 3.914, 1.54], [9.531, 7.756, 0.968], [3.993, 1.519, 1.525], [8.984, 9.633, 10.074], [3.26, 0.526, 8.58], [1.853, 0.049, 1.228], [9.918, 10.349, 2.001], [9.428, 7.773, 6.455], [8.955, 6.731, 9.294], [5.47, 5.538, 9.129], [1.967, 3.676, 2.643], [7.42, 5.896, 6.502], [4.649, 6.506, 5.696], [1.973, 3.66, 8.096], [6.851, 1.178, 1.586], [6.589, 0.621, 4.472], [0.83, 7.347, 10.525], [4.113, 9.605, 2.516], [7.206, 3.375, 4.101], [1.099, 1.717, 9.876], [7.136, 9.547, 0.942], [2.356, 3.639, 5.576], [6.864, 8.716, 6.523], [10.893, 2.175, 1.892], [5.275, 0.595, 7.085], [3.12, 6.347, 7.725], [7.158, 0.016, 8.695], [3.733, 9.175, 10.272], [1.055, 1.209, 7.154], [2.572, 6.066, 3.999], [0.601, 5.76, 6.225], [9.293, 1.364, 10.774], [1.256, 8.289, 7.087], [0.987, 9.918, 9.337], [0.61, 0.502, 4.213], [3.705, 0.672, 4.723]], "Y": [[5.796, 4.684, 5.496], [10.795, 4.122, 3.208], [0.005, 9.517, 0.241], [7.715, 10.272, 2.939], [6.77, 2.008, 7.809], [8.46, 9.341, 7.933], [5.127, 10.026, 5.513], [2.283, 8.081, 8.986], [3.32, 1.835, 6.636], [5.601, 7.179, 7.69], [10.153, 5.909, 10.947], [5.115, 1.833, 3.372], [9.472, 5.795, 7.346], [5.126, 5.549, 0.284], [4.612, 7.439, 3.558], [2.145, 9.969, 3.639], [10.451, 7.632, 2.994], [2.028, 2.314, 0.903]], "Zr": [[2.381, 7.009, 5.86], [10.506, 1.198, 5.826], [7.661, 7.549, 5.012], [4.975, 10.331, 8.785], [7.549, 4.935, 2.543], [5.553, 2.338, 0.304], [3.663, 4.658, 8.752], [7.681, 0.256, 10.718], [2.069, 6.721, 1.118], [3.762, 10.436, 0.828], [7.775, 7.998, 10.861]]}}, "structure_relaxed_by_dft": {"cubic_cell_side_angstrom": 10.989, "positions_angstrom": {"Al": [[7.828, 1.86, 4.708], [0.543, 3.165, 9.061], [9.87, 2.773, 0.556], [0.862, 4.028, 6.49], [10.864, 8.786, 6.12], [1.524, 0.438, 8.738], [10.507, 0.731, 2.831], [2.845, 4.297, 4.016]], "O": [[5.326, 0.292, 10.613], [3.977, 3.443, 10.502], [3.357, 8.671, 4.925], [10.983, 3.84, 10.608], [2.995, 5.887, 10.355], [4.929, 3.415, 7.26], [1.418, 8.439, 1.932], [6.293, 8.799, 4.011], [9.18, 5.798, 3.629], [10.783, 3.176, 5.238], [4.489, 3.746, 4.035], [8.433, 1.854, 6.356], [9.116, 4.103, 1.451], [0.426, 5.822, 1.862], [6.51, 8.478, 9.289], [4.017, 6.716, 1.64], [6.929, 2.365, 9.904], [10.469, 3.828, 7.832], [0.691, 8.499, 4.602], [7.156, 6.303, 0.931], [10.045, 10.303, 6.587], [4.252, 8.923, 7.553], [9.156, 1.13, 3.889], [6.5, 6.137, 3.806], [8.874, 8.71, 3.985], [5.978, 3.915, 1.536], [9.529, 7.758, 0.971], [3.98, 1.517, 1.517], [8.978, 9.632, 10.076], [3.261, 0.516, 8.58], [1.842, 0.046, 1.241], [9.901, 10.352, 1.988], [9.433, 7.77, 6.445], [8.954, 6.751, 9.282], [5.475, 5.52, 9.11], [1.965, 3.683, 2.637], [7.408, 5.9, 6.503], [4.649, 6.5, 5.692], [1.962, 3.652, 8.089], [6.835, 1.18, 1.596], [6.584, 0.621, 4.478], [0.832, 7.338, 10.522], [4.125, 9.604, 2.515], [7.205, 3.375, 4.097], [1.094, 1.71, 9.868], [7.131, 9.548, 0.951], [2.351, 3.636, 5.57], [6.866, 8.715, 6.521], [10.88, 2.185, 1.903], [5.271, 0.596, 7.083], [3.122, 6.336, 7.717], [7.159, 0.012, 8.687], [3.734, 9.161, 10.273], [1.063, 1.197, 7.144], [2.573, 6.059, 3.991], [0.608, 5.758, 6.213], [9.278, 1.384, 10.764], [1.26, 8.286, 7.079], [0.988, 9.905, 9.33], [0.606, 0.5, 4.202], [3.691, 0.656, 4.718]], "Y": [[5.796, 4.673, 5.494], [10.794, 4.134, 3.22], [0.009, 9.505, 0.241], [7.709, 10.264, 2.944], [6.77, 2.008, 7.802], [8.464, 9.327, 7.933], [5.121, 10.014, 5.513], [2.291, 8.074, 8.979], [3.321, 1.83, 6.631], [5.604, 7.168, 7.681], [10.139, 5.909, 10.95], [5.103, 1.818, 3.364], [9.468, 5.794, 7.332], [5.133, 5.551, 0.271], [4.612, 7.433, 3.547], [2.147, 9.974, 3.637], [10.454, 7.633, 2.995], [2.015, 2.316, 0.899]], "Zr": [[2.386, 7.004, 5.855], [10.495, 1.193, 5.819], [7.662, 7.541, 5.002], [4.987, 10.317, 8.783], [7.539, 4.933, 2.544], [5.544, 2.335, 0.306], [3.654, 4.647, 8.749], [7.676, 0.259, 10.716], [2.071, 6.713, 1.118], [3.757, 10.432, 0.826], [7.769, 8.0, 10.856]]}}, "run_times": ["melt and quench on the learned potential PET-MAD-S 1.6 (with VASP's single points, to correct its pressure), 6 runs (98 to 101 atoms): 7,141 to 10,897 s each on 4 vCPUs (AMD EPYC).", "r²SCAN+rVV10 relaxation in VASP, 6 runs (98 to 101 atoms): 291 to 909 s each on 16 vCPUs (AMD EPYC, Intel Xeon).", "r²SCAN response to a field in VASP, 4 runs (98 to 101 atoms): 1,328 to 2,577 s each on 16 vCPUs (AMD EPYC).", "r²SCAN+rVV10 force constants in VASP, 4 runs (98 to 101 atoms): 465 to 1,028 s each on 16 vCPUs (AMD EPYC).", "r²SCAN+rVV10 elastic constants in VASP, 6 runs (98 to 101 atoms): 778 to 1,103 s each on 16 vCPUs (AMD EPYC, Intel Xeon).", "HSE06 levels in VASP, 4 runs (98 to 101 atoms): 209 to 425 s each on 16 vCPUs (AMD EPYC).", "r²SCAN optical spectrum in VASP, 4 runs (98 to 101 atoms): 609 to 1,165 s each on 16 vCPUs (AMD EPYC)."]}